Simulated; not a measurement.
{"formula": "ZnAs", "space_group": "Pbca", "property": "an insulator's gap by GW with its levels iterated, and r²SCAN's screening held", "method": {"name": "evGW₀, starting from the crystal as relaxed in r²SCAN", "program": "VASP 6.6.1; our DFT code", "as_run": ["evGW₀, by VASP on top of our DFT code's G₀W₀, on the structure that r²SCAN relaxed in our DFT code, without spin–orbit coupling or phonons. The levels in G are iterated, while the orbitals and the screening stay r²SCAN's."], "by_quantity": ["band gap, least direct gap: evGW₀"], "in_general": "The quasiparticle levels are put back into the Green's function until they reproduce themselves, while the orbitals and the screening stay r²SCAN's. That suits s and p semiconductors, and fails where r²SCAN's bands are poor. Spin–orbit coupling and phonons are left out. On nine simple solids it missed measured gaps, with phonons' effect removed, by 0.1 eV on average and 0.4 at worst. Our DFT code calculates the first step and VASP the further cycles. Our own scripts extrapolate the first step in plane waves and k-points, add the cycles' change, and interpolate onto denser bands."}, "notes": ["evGW₀, by VASP on top of our DFT code's G₀W₀, on the structure that r²SCAN relaxed in our DFT code, without spin–orbit coupling or phonons. The levels in G are iterated, while the orbitals and the screening stay r²SCAN's."], "values": {"band_gap_by_evGW₀_in_eV": 0.93, "least_direct_gap_by_evGW₀_in_eV": 1.38}, "structure": {"cell": {"a": 5.676, "b": 7.24, "c": 7.563}, "sites": [["Zn", "8c", 0.0361, 0.1149, 0.1333], ["As", "8c", 0.1367, 0.5738, 0.8991]], "relaxed_in": "r²SCAN", "starting_structure": "a measured one from the Crystallography Open Database"}, "notes_on_the_results": {"notes": ["Band gap by evGW₀: 0.93 eV, indirect, from a point near k = (0.45, 0, 0) to a point near k = (0.28, 0.24, 0.12). At their nearest, the two edges' k-points lie 0.30 Å⁻¹ apart. The least direct gap is 1.38 eV, at a point near k = (0.47, 0, 0). Here k is in the reciprocal axes of the conventional cell.", "Between the two edge states r²SCAN gives a gap of 0.62 eV, one step of GW from it gives 0.88 and evGW₀ gives 0.93.", "One step keeps only the share Z of the correction, 0.77 at the top and 0.78 at the bottom, and iterating the levels restores part of the rest.", "Convergence: the first step is our DFT code's, extrapolated in its k-mesh and basis, with a remainder that is fitted to higher cutoffs in small cells. What the cycles add to it is VASP's, on 4 k-points with the screening cut off at 100 eV. The numerical error is about ±0.11 eV, its largest part from the first step's extrapolations."], "on_the_method": {"caveats": ["The numerical error is about ±0.11 eV, its largest part from the first step's extrapolations."], "uncertainty_of_the_calculation": {"band gap": "0.11 eV"}}}, "run_times": {"this_calculation": ["Our DFT code, G₀W₀@r²SCAN quasiparticle energies with their ground state, 4 runs (16 atoms): from 8 s (2 k-points, 814 bands, 100 eV screening cutoff) to 30 s (2 k-points, 1,636 bands, 165 eV screening cutoff) on 4 vCPUs (AMD EPYC), summing to 71 s.", "Our DFT code, G₀W₀@r²SCAN quasiparticle energies with their ground state, 2 runs (16 atoms): 30 s (16 k-points, 814 bands, 100 eV screening cutoff) and 45 s (2 k-points, 3,099 bands, 260 eV screening cutoff) on 16 vCPUs (AMD EPYC).", "Our DFT code, r²SCAN single point with band energies (16 atoms, 72 k-points, bands at 2 k-points): 8 s on 4 vCPUs (AMD EPYC)."]}}